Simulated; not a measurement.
{"series": "Core levels after adsorption of SiF2 on the metals, nitrides and oxides that meet in selective deposition", "what_changes": "the surface", "about": "These values are gathered from the members' own records, and the series may have further members that aren't given here. A pair of members is compared in the methods that have both. The methods disagree on it if two put it in opposite orders, each by more than any stated margin, and it's otherwise too close to tell if one is within that margin. Signs are counted likewise. A percentage is null where the mean size is within the margin. Agreement between methods doesn't show that they're right.", "quantities": [{"quantity": "Si 2p3/2 binding energy from the Fermi level, in eV", "methods_and_checks": ["Plane-wave PAW DFT in VASP 6.6.1, as the difference of total energies with and without a core hole, corrected on a surface for the hole's periodic images. Each functional takes the same structure, which r²SCAN+rVV10 in our DFT code relaxed, mostly from a learned potential's proposal. Each element's binding energies are tied to one measured line, so the functionals' agreement on their size shows little, and it's their changes between members that test them. The runs have a frozen core, and on our test molecules r²SCAN's 2p shifts of Al, Si, P and S were on average 6 to 7% larger than all-electron PySCF's, by up to 0.6 eV, and some metals' were off by as large a share or more. A small shift whose initial- and final-state parts nearly cancel can be off by a larger one. A member with unlike atoms of an element gives the sort that its note names. Unless the quantity names an element, that atom can be of another element from one member to the next, as the one that binds comes first. Outside metals each face has its own zero, its vacuum level, so a change of binding energy between faces includes that of their potentials, and spectra wouldn't show it as it stands. Members can differ in their site and coverage, and their own records have the known errors."], "members": [{"member": "bare Cu(111)", "note": "2p3/2 of Si in SiF2, bonded to 2 F, and to 3 Cu of the surface; its sort is unchecked against measurements", "r²SCAN": 100.87, "RPBE": 100.87, "PBEsol": 100.94}, {"member": "bare Ru(0001)", "note": "2p3/2 of Si in SiF2, bonded to 2 F, and to 3 Ru of the surface; its sort is unchecked against measurements", "r²SCAN": 100.38, "RPBE": 100.38, "PBEsol": 100.41}, {"member": "Ru(0001), with a quarter layer of O in hcp hollows (2×2)", "note": "2p3/2 of Si in SiF2, bonded to 2 F, and to O and Ru of the surface; its sort is unchecked against measurements", "r²SCAN": 100.93, "RPBE": 100.89, "PBEsol": 100.87}, {"member": "bare Mo(110)", "note": "2p3/2 of Si in SiF2, bonded to 2 F, and to 3 Mo of the surface; its sort is unchecked against measurements", "r²SCAN": 100.45, "RPBE": 100.46, "PBEsol": 100.52}, {"member": "bare TiN(100)", "note": "2p3/2 of Si in SiF2, bonded to 2 F, and to N of the surface; its sort is unchecked against measurements", "r²SCAN": 101.44, "RPBE": 101.34, "PBEsol": 101.38}], "agreement": {"margin": 0.1, "all methods": {"on_each_member's_sign": {"agree": 5, "disagree": 0}, "on_each_pair's_order": {"agree": 8, "disagree": 0, "too_close_to_tell": 2}}, "RPBE against r²SCAN": {"on_each_member's_sign": {"agree": 5, "disagree": 0}, "on_each_pair's_order": {"agree": 8, "disagree": 0, "too_close_to_tell": 2}, "mean_difference": -0.026, "mean_absolute_difference_as_percent_of_the_mean_size": 0.0, "mean_absolute_difference_in_changes_between_members_as_percent_of_their_mean_size": 10.0}, "PBEsol against r²SCAN": {"on_each_member's_sign": {"agree": 5, "disagree": 0}, "on_each_pair's_order": {"agree": 8, "disagree": 0, "too_close_to_tell": 2}, "mean_difference": 0.01, "mean_absolute_difference_as_percent_of_the_mean_size": 0.1, "mean_absolute_difference_in_changes_between_members_as_percent_of_their_mean_size": 15.0}}}, {"quantity": "shift from free SiF2's Si bonded to 2 F, in eV", "methods_and_checks": ["Plane-wave PAW DFT in VASP 6.6.1, as the difference of total energies with and without a core hole, corrected on a surface for the hole's periodic images. Each functional takes the same structure, which r²SCAN+rVV10 in our DFT code relaxed, mostly from a learned potential's proposal. Each element's binding energies are tied to one measured line, so the functionals' agreement on their size shows little, and it's their changes between members that test them. The runs have a frozen core, and on our test molecules r²SCAN's 2p shifts of Al, Si, P and S were on average 6 to 7% larger than all-electron PySCF's, by up to 0.6 eV, and some metals' were off by as large a share or more. A small shift whose initial- and final-state parts nearly cancel can be off by a larger one. A member with unlike atoms of an element gives the sort that its note names. Unless the quantity names an element, that atom can be of another element from one member to the next, as the one that binds comes first. Outside metals each face has its own zero, its vacuum level, so a change of binding energy between faces includes that of their potentials, and spectra wouldn't show it as it stands. Members can differ in their site and coverage, and their own records have the known errors."], "members": [{"member": "bare Cu(111)", "note": "2p3/2 of Si in SiF2, bonded to 2 F, and to 3 Cu of the surface; counted from free SiF2's Si bonded to 2 F; its sort is unchecked against measurements", "r²SCAN": -4.48, "RPBE": -4.55, "PBEsol": -4.32}, {"member": "bare Ru(0001)", "note": "2p3/2 of Si in SiF2, bonded to 2 F, and to 3 Ru of the surface; counted from free SiF2's Si bonded to 2 F; its sort is unchecked against measurements", "r²SCAN": -4.78, "RPBE": -4.79, "PBEsol": -4.6}, {"member": "Ru(0001), with a quarter layer of O in hcp hollows (2×2)", "note": "2p3/2 of Si in SiF2, bonded to 2 F, and to O and Ru of the surface; counted from free SiF2's Si bonded to 2 F; its sort is unchecked against measurements", "r²SCAN": -4.06, "RPBE": -4.12, "PBEsol": -4.01}, {"member": "bare Mo(110)", "note": "2p3/2 of Si in SiF2, bonded to 2 F, and to 3 Mo of the surface; counted from free SiF2's Si bonded to 2 F; its sort is unchecked against measurements", "r²SCAN": -5.12, "RPBE": -5.13, "PBEsol": -4.93}, {"member": "bare TiN(100)", "note": "2p3/2 of Si in SiF2, bonded to 2 F, and to N of the surface; counted from free SiF2's Si bonded to 2 F; its sort is unchecked against measurements", "r²SCAN": -6.06, "RPBE": -6.07, "PBEsol": -5.9}, {"member": "β-Si₃N₄(0001) with 6.0 NH₂ and 6.0 NH per nm²", "note": "2p3/2 of Si in SiF2, bonded to 2 F, and to N of the surface; counted from free SiF2's Si bonded to 2 F; its sort is unchecked against measurements", "r²SCAN": -4.82, "HSE06": -4.88, "PBEsol": -4.83}, {"member": "hydroxylated α-Al₂O₃(0001), with 15.3 bridging OH per nm²", "note": "2p3/2 of Si in SiF2, bonded to 2 F, and to O of the surface; counted from free SiF2's Si bonded to 2 F; its sort is unchecked against measurements", "r²SCAN": -4.02, "HSE06": -4.09, "PBEsol": -4.03}, {"member": "hydroxylated monoclinic HfO₂(-111), with 2.3 terminal OH and 2.3 bridging OH per nm²", "note": "2p3/2 of Si in SiF2, bonded to 2 F, and to O and Hf of the surface; counted from free SiF2's Si bonded to 2 F; its sort is unchecked against measurements", "r²SCAN": -3.08, "HSE06": -3.09, "PBEsol": -3.16}, {"member": "amorphous SiO₂ with 4.1 OH per nm²", "note": "2p3/2 of Si in SiF2, bonded to 2 F, and to O of the surface; counted from free SiF2's Si bonded to 2 F; its sort is unchecked against measurements", "r²SCAN": -2.24, "HSE06": -2.23, "PBEsol": -2.28}, {"member": "α-cristobalite SiO₂(101) with 4.9 single silanols per nm²", "note": "2p3/2 of Si in SiF2, bonded to 2 F, and to O of the surface; counted from free SiF2's Si bonded to 2 F; its sort is unchecked against measurements", "r²SCAN": -1.76, "HSE06": -1.74, "PBEsol": -1.8}, {"member": "α-cristobalite SiO₂(101) with 2.4 OSiMe₃ and 2.4 OH per nm²", "note": "2p3/2 of Si in SiF2, bonded to 2 F, and to O of the surface; counted from free SiF2's Si bonded to 2 F; its sort is unchecked against measurements", "r²SCAN": -2.73, "HSE06": -2.71, "PBEsol": -2.79}], "agreement": {"margin": 0.1, "all methods": {"on_each_member's_sign": {"agree": 11, "disagree": 0}, "on_each_pair's_order": {"agree": 52, "disagree": 0, "too_close_to_tell": 3}}, "PBEsol against r²SCAN": {"on_each_member's_sign": {"agree": 11, "disagree": 0}, "on_each_pair's_order": {"agree": 52, "disagree": 0, "too_close_to_tell": 3}, "mean_difference": 0.0455, "mean_absolute_difference_as_percent_of_the_mean_size": 2.3, "mean_absolute_difference_in_changes_between_members_as_percent_of_their_mean_size": 7.8}, "HSE06 against r²SCAN": {"on_each_member's_sign": {"agree": 6, "disagree": 0}, "on_each_pair's_order": {"agree": 15, "disagree": 0}, "mean_difference": -0.015, "mean_absolute_difference_as_percent_of_the_mean_size": 1.0, "mean_absolute_difference_in_changes_between_members_as_percent_of_their_mean_size": 3.4}, "RPBE against r²SCAN": {"on_each_member's_sign": {"agree": 5, "disagree": 0}, "on_each_pair's_order": {"agree": 10, "disagree": 0}, "mean_difference": -0.032, "mean_absolute_difference_as_percent_of_the_mean_size": 0.7, "mean_absolute_difference_in_changes_between_members_as_percent_of_their_mean_size": 3.7}}}, {"quantity": "F 1s binding energy from the Fermi level, in eV", "methods_and_checks": ["Plane-wave PAW DFT in VASP 6.6.1, as the difference of total energies with and without a core hole, corrected on a surface for the hole's periodic images. Each functional takes the same structure, which r²SCAN+rVV10 in our DFT code relaxed, mostly from a learned potential's proposal. Each element's binding energies are tied to one measured line, so the functionals' agreement on their size shows little, and it's their changes between members that test them. The runs have a frozen core, and on our test molecules r²SCAN's 2p shifts of Al, Si, P and S were on average 6 to 7% larger than all-electron PySCF's, by up to 0.6 eV, and some metals' were off by as large a share or more. A small shift whose initial- and final-state parts nearly cancel can be off by a larger one. A member with unlike atoms of an element gives the sort that its note names. Unless the quantity names an element, that atom can be of another element from one member to the next, as the one that binds comes first. Outside metals each face has its own zero, its vacuum level, so a change of binding energy between faces includes that of their potentials, and spectra wouldn't show it as it stands. Members can differ in their site and coverage, and their own records have the known errors."], "members": [{"member": "bare Cu(111)", "note": "1s of F in SiF2, bonded to Si; its sort is unchecked against measurements", "r²SCAN": 685.52, "RPBE": 685.47, "PBEsol": 685.51}, {"member": "bare Ru(0001)", "note": "1s of F in SiF2, bonded to Si; its sort is unchecked against measurements", "r²SCAN": 685.13, "RPBE": 685.1, "PBEsol": 685.1}, {"member": "Ru(0001), with a quarter layer of O in hcp hollows (2×2)", "note": "1s of F in SiF2, bonded to Si; its sort is unchecked against measurements", "r²SCAN": 685.14, "RPBE": 685.09, "PBEsol": 685.09}, {"member": "bare Mo(110)", "note": "1s of F in SiF2, bonded to Si, and to Mo of the surface; its sort is unchecked against measurements", "r²SCAN": 685.29, "RPBE": 685.2, "PBEsol": 685.28}, {"member": "bare TiN(100)", "note": "1s of F in SiF2, bonded to Si, and to Ti of the surface; its sort is unchecked against measurements", "r²SCAN": 686.22, "RPBE": 686.01, "PBEsol": 686.07}], "agreement": {"margin": 0.1, "all methods": {"on_each_member's_sign": {"agree": 5, "disagree": 0}, "on_each_pair's_order": {"agree": 8, "disagree": 0, "too_close_to_tell": 2}}, "RPBE against r²SCAN": {"on_each_member's_sign": {"agree": 5, "disagree": 0}, "on_each_pair's_order": {"agree": 8, "disagree": 0, "too_close_to_tell": 2}, "mean_difference": -0.086, "mean_absolute_difference_as_percent_of_the_mean_size": 0.0, "mean_absolute_difference_in_changes_between_members_as_percent_of_their_mean_size": 15.6}, "PBEsol against r²SCAN": {"on_each_member's_sign": {"agree": 5, "disagree": 0}, "on_each_pair's_order": {"agree": 9, "disagree": 0, "too_close_to_tell": 1}, "mean_difference": -0.05, "mean_absolute_difference_as_percent_of_the_mean_size": 0.0, "mean_absolute_difference_in_changes_between_members_as_percent_of_their_mean_size": 12.5}}}, {"quantity": "shift from free SiF2's F bonded to Si, in eV", "methods_and_checks": ["Plane-wave PAW DFT in VASP 6.6.1, as the difference of total energies with and without a core hole, corrected on a surface for the hole's periodic images. Each functional takes the same structure, which r²SCAN+rVV10 in our DFT code relaxed, mostly from a learned potential's proposal. Each element's binding energies are tied to one measured line, so the functionals' agreement on their size shows little, and it's their changes between members that test them. The runs have a frozen core, and on our test molecules r²SCAN's 2p shifts of Al, Si, P and S were on average 6 to 7% larger than all-electron PySCF's, by up to 0.6 eV, and some metals' were off by as large a share or more. A small shift whose initial- and final-state parts nearly cancel can be off by a larger one. A member with unlike atoms of an element gives the sort that its note names. Unless the quantity names an element, that atom can be of another element from one member to the next, as the one that binds comes first. Outside metals each face has its own zero, its vacuum level, so a change of binding energy between faces includes that of their potentials, and spectra wouldn't show it as it stands. Members can differ in their site and coverage, and their own records have the known errors."], "members": [{"member": "bare Cu(111)", "note": "1s of F in SiF2, bonded to Si; counted from free SiF2's F bonded to Si; its sort is unchecked against measurements", "r²SCAN": -2.85, "RPBE": -2.97, "PBEsol": -2.78}, {"member": "bare Ru(0001)", "note": "1s of F in SiF2, bonded to Si; counted from free SiF2's F bonded to Si; its sort is unchecked against measurements", "r²SCAN": -3.04, "RPBE": -3.09, "PBEsol": -2.93}, {"member": "Ru(0001), with a quarter layer of O in hcp hollows (2×2)", "note": "1s of F in SiF2, bonded to Si; counted from free SiF2's F bonded to Si; its sort is unchecked against measurements", "r²SCAN": -2.86, "RPBE": -2.93, "PBEsol": -2.82}, {"member": "bare Mo(110)", "note": "1s of F in SiF2, bonded to Si, and to Mo of the surface; counted from free SiF2's F bonded to Si; its sort is unchecked against measurements", "r²SCAN": -3.29, "RPBE": -3.4, "PBEsol": -3.19}, {"member": "bare TiN(100)", "note": "1s of F in SiF2, bonded to Si, and to Ti of the surface; counted from free SiF2's F bonded to Si; its sort is unchecked against measurements", "r²SCAN": -4.28, "RPBE": -4.41, "PBEsol": -4.24}, {"member": "β-Si₃N₄(0001) with 6.0 NH₂ and 6.0 NH per nm²", "note": "1s of F in SiF2, bonded to Si; counted from free SiF2's F bonded to Si; its sort is unchecked against measurements", "r²SCAN": -3.93, "HSE06": -3.94, "PBEsol": -3.94}, {"member": "hydroxylated α-Al₂O₃(0001), with 15.3 bridging OH per nm²", "note": "1s of F in SiF2, bonded to Si; counted from free SiF2's F bonded to Si; its sort is unchecked against measurements", "r²SCAN": -3.24, "HSE06": -3.28, "PBEsol": -3.25}, {"member": "hydroxylated monoclinic HfO₂(-111), with 2.3 terminal OH and 2.3 bridging OH per nm²", "note": "1s of F in SiF2, bonded to Si, and to Hf of the surface; counted from free SiF2's F bonded to Si; its sort is unchecked against measurements", "r²SCAN": -1.93, "HSE06": -1.92, "PBEsol": -2.02}, {"member": "amorphous SiO₂ with 4.1 OH per nm²", "note": "1s of F in SiF2, bonded to Si; the mean of 1 at -1.97 and 1 at -1.80 in r²SCAN; counted from free SiF2's F bonded to Si; its sort is unchecked against measurements", "r²SCAN": -1.88, "HSE06": -1.87, "PBEsol": -1.93}, {"member": "α-cristobalite SiO₂(101) with 4.9 single silanols per nm²", "note": "1s of F in SiF2, bonded to Si; counted from free SiF2's F bonded to Si; its sort is unchecked against measurements", "r²SCAN": -1.46, "HSE06": -1.45, "PBEsol": -1.5}, {"member": "α-cristobalite SiO₂(101) with 2.4 OSiMe₃ and 2.4 OH per nm²", "note": "1s of F in SiF2, bonded to Si; counted from free SiF2's F bonded to Si; its sort is unchecked against measurements", "r²SCAN": -2.53, "HSE06": -2.54, "PBEsol": -2.62}], "agreement": {"margin": 0.1, "all methods": {"on_each_member's_sign": {"agree": 11, "disagree": 0}, "on_each_pair's_order": {"agree": 52, "disagree": 0, "too_close_to_tell": 3}}, "PBEsol against r²SCAN": {"on_each_member's_sign": {"agree": 11, "disagree": 0}, "on_each_pair's_order": {"agree": 52, "disagree": 0, "too_close_to_tell": 3}, "mean_difference": 0.00636, "mean_absolute_difference_as_percent_of_the_mean_size": 2.1, "mean_absolute_difference_in_changes_between_members_as_percent_of_their_mean_size": 8.3}, "HSE06 against r²SCAN": {"on_each_member's_sign": {"agree": 6, "disagree": 0}, "on_each_pair's_order": {"agree": 14, "disagree": 0, "too_close_to_tell": 1}, "mean_difference": -0.005, "mean_absolute_difference_as_percent_of_the_mean_size": 0.6, "mean_absolute_difference_in_changes_between_members_as_percent_of_their_mean_size": 1.9}, "RPBE against r²SCAN": {"on_each_member's_sign": {"agree": 5, "disagree": 0}, "on_each_pair's_order": {"agree": 9, "disagree": 0, "too_close_to_tell": 1}, "mean_difference": -0.096, "mean_absolute_difference_as_percent_of_the_mean_size": 2.9, "mean_absolute_difference_in_changes_between_members_as_percent_of_their_mean_size": 6.4}}}, {"quantity": "shift from the substrate's own line, of a surface atom that the species has changed, in eV", "methods_and_checks": ["Plane-wave PAW DFT in VASP 6.6.1, as the difference of total energies with and without a core hole, corrected on a surface for the hole's periodic images. Each functional takes the same structure, which r²SCAN+rVV10 in our DFT code relaxed, mostly from a learned potential's proposal. Each element's binding energies are tied to one measured line, so the functionals' agreement on their size shows little, and it's their changes between members that test them. The runs have a frozen core, and on our test molecules r²SCAN's 2p shifts of Al, Si, P and S were on average 6 to 7% larger than all-electron PySCF's, by up to 0.6 eV, and some metals' were off by as large a share or more. A small shift whose initial- and final-state parts nearly cancel can be off by a larger one. A member with unlike atoms of an element gives the sort that its note names. Unless the quantity names an element, that atom can be of another element from one member to the next, as the one that binds comes first. Outside metals each face has its own zero, its vacuum level, so a change of binding energy between faces includes that of their potentials, and spectra wouldn't show it as it stands. Members can differ in their site and coverage, and their own records have the known errors."], "members": [{"member": "bare Cu(111)", "note": "2p3/2 of surface Cu bonded to 9 Cu, and to Si of the species; the mean of 1 at -0.21 and 2 at 0.38 in r²SCAN; its sort is unchecked against measurements", "r²SCAN": 0.19, "RPBE": 0.18, "PBEsol": 0.18}, {"member": "bare Ru(0001)", "note": "3d5/2 of surface Ru bonded to 9 Ru, and to Si of the species; its sort is unchecked against measurements", "r²SCAN": -0.41, "RPBE": -0.41, "PBEsol": -0.41}, {"member": "Ru(0001), with a quarter layer of O in hcp hollows (2×2)", "note": "3d5/2 of surface Ru bonded to 9 Ru, and to Si of the species; its sort is unchecked against measurements", "r²SCAN": -0.27, "RPBE": -0.27, "PBEsol": -0.29}, {"member": "bare Mo(110)", "note": "3d5/2 of surface Mo bonded to 10 Mo, and to F and Si of the species; its sort is unchecked against measurements", "r²SCAN": -0.09, "RPBE": -0.11, "PBEsol": -0.11}, {"member": "bare TiN(100)", "note": "2p3/2 of surface Ti bonded to 5 N, and to F of the species; its sort is unchecked against measurements", "r²SCAN": 0.15, "RPBE": 0.12, "PBEsol": 0.12}, {"member": "β-Si₃N₄(0001) with 6.0 NH₂ and 6.0 NH per nm²", "note": "1s of surface N bonded to 2 H and Si, and to Si of the species; its sort is unchecked against measurements", "r²SCAN": 2.59, "HSE06": 2.6, "PBEsol": 2.41}, {"member": "hydroxylated α-Al₂O₃(0001), with 15.3 bridging OH per nm²", "note": "1s of surface O bonded to H and 2 Al, and to Si of the species; its sort is unchecked against measurements", "r²SCAN": 2.49, "HSE06": 2.48, "PBEsol": 2.32}, {"member": "hydroxylated monoclinic HfO₂(-111), with 2.3 terminal OH and 2.3 bridging OH per nm²", "note": "4f7/2 of surface Hf bonded to 6 O, and to F of the species; its sort is unchecked against measurements", "r²SCAN": 0.41, "HSE06": 0.45, "PBEsol": 0.38}, {"member": "amorphous SiO₂ with 4.1 OH per nm²", "note": "1s of surface O bonded to H and Si, and to Si of the species; its sort is unchecked against measurements", "r²SCAN": 0.66, "HSE06": 0.68, "PBEsol": 0.65}, {"member": "α-cristobalite SiO₂(101) with 4.9 single silanols per nm²", "note": "1s of surface O bonded to H and Si, and to Si of the species; its sort is unchecked against measurements", "r²SCAN": 1.57, "HSE06": 1.56, "PBEsol": 1.5}, {"member": "α-cristobalite SiO₂(101) with 2.4 OSiMe₃ and 2.4 OH per nm²", "note": "1s of surface O bonded to H and Si, and to Si of the species; its sort is unchecked against measurements", "r²SCAN": 1.7, "HSE06": 1.68, "PBEsol": 1.61}], "agreement": {"margin": 0.1, "all methods": {"on_each_member's_sign": {"agree": 10, "disagree": 0, "too_close_to_tell": 1}, "on_each_pair's_order": {"agree": 53, "disagree": 0, "too_close_to_tell": 2}}, "PBEsol against r²SCAN": {"on_each_member's_sign": {"agree": 10, "disagree": 0, "too_close_to_tell": 1}, "on_each_pair's_order": {"agree": 53, "disagree": 0, "too_close_to_tell": 2}, "mean_difference": -0.0573, "mean_absolute_difference_as_percent_of_the_mean_size": 6.0, "mean_absolute_difference_in_changes_between_members_as_percent_of_their_mean_size": 5.4}, "HSE06 against r²SCAN": {"on_each_member's_sign": {"agree": 6, "disagree": 0}, "on_each_pair's_order": {"agree": 14, "disagree": 0, "too_close_to_tell": 1}, "mean_difference": 0.005, "mean_absolute_difference_as_percent_of_the_mean_size": 1.2, "mean_absolute_difference_in_changes_between_members_as_percent_of_their_mean_size": 2.5}, "RPBE against r²SCAN": {"on_each_member's_sign": {"agree": 4, "disagree": 0, "too_close_to_tell": 1}, "on_each_pair's_order": {"agree": 9, "disagree": 0, "too_close_to_tell": 1}, "mean_difference": -0.012, "mean_absolute_difference_as_percent_of_the_mean_size": 5.4, "mean_absolute_difference_in_changes_between_members_as_percent_of_their_mean_size": 4.9}}}, {"quantity": "Si 2p3/2 binding energy from the clean face's vacuum level, in eV", "methods_and_checks": ["Plane-wave PAW DFT in VASP 6.6.1, as the difference of total energies with and without a core hole, corrected on a surface for the hole's periodic images. Each functional takes the same structure, which r²SCAN+rVV10 in our DFT code relaxed, mostly from a learned potential's proposal. Each element's binding energies are tied to one measured line, so the functionals' agreement on their size shows little, and it's their changes between members that test them. The runs have a frozen core, and on our test molecules r²SCAN's 2p shifts of Al, Si, P and S were on average 6 to 7% larger than all-electron PySCF's, by up to 0.6 eV, and some metals' were off by as large a share or more. A small shift whose initial- and final-state parts nearly cancel can be off by a larger one. A member with unlike atoms of an element gives the sort that its note names. Unless the quantity names an element, that atom can be of another element from one member to the next, as the one that binds comes first. Outside metals each face has its own zero, its vacuum level, so a change of binding energy between faces includes that of their potentials, and spectra wouldn't show it as it stands. Members can differ in their site and coverage, and their own records have the known errors."], "members": [{"member": "β-Si₃N₄(0001) with 6.0 NH₂ and 6.0 NH per nm²", "note": "2p3/2 of Si in SiF2, bonded to 2 F, and to N of the surface; its sort is unchecked against measurements", "r²SCAN": 105.38, "HSE06": 105.47, "PBEsol": 105.35}, {"member": "hydroxylated α-Al₂O₃(0001), with 15.3 bridging OH per nm²", "note": "2p3/2 of Si in SiF2, bonded to 2 F, and to O of the surface; its sort is unchecked against measurements", "r²SCAN": 106.18, "HSE06": 106.27, "PBEsol": 106.15}, {"member": "hydroxylated monoclinic HfO₂(-111), with 2.3 terminal OH and 2.3 bridging OH per nm²", "note": "2p3/2 of Si in SiF2, bonded to 2 F, and to O and Hf of the surface; its sort is unchecked against measurements", "r²SCAN": 107.13, "HSE06": 107.26, "PBEsol": 107.03}, {"member": "amorphous SiO₂ with 4.1 OH per nm²", "note": "2p3/2 of Si in SiF2, bonded to 2 F, and to O of the surface; its sort is unchecked against measurements", "r²SCAN": 107.96, "HSE06": 108.12, "PBEsol": 107.91}, {"member": "α-cristobalite SiO₂(101) with 4.9 single silanols per nm²", "note": "2p3/2 of Si in SiF2, bonded to 2 F, and to O of the surface; its sort is unchecked against measurements", "r²SCAN": 108.44, "HSE06": 108.61, "PBEsol": 108.38}, {"member": "α-cristobalite SiO₂(101) with 2.4 OSiMe₃ and 2.4 OH per nm²", "note": "2p3/2 of Si in SiF2, bonded to 2 F, and to O of the surface; its sort is unchecked against measurements", "r²SCAN": 107.48, "HSE06": 107.64, "PBEsol": 107.4}], "agreement": {"margin": 0.1, "all methods": {"on_each_member's_sign": {"agree": 6, "disagree": 0}, "on_each_pair's_order": {"agree": 15, "disagree": 0}}, "HSE06 against r²SCAN": {"on_each_member's_sign": {"agree": 6, "disagree": 0}, "on_each_pair's_order": {"agree": 15, "disagree": 0}, "mean_difference": 0.133, "mean_absolute_difference_as_percent_of_the_mean_size": 0.1, "mean_absolute_difference_in_changes_between_members_as_percent_of_their_mean_size": 3.0}, "PBEsol against r²SCAN": {"on_each_member's_sign": {"agree": 6, "disagree": 0}, "on_each_pair's_order": {"agree": 15, "disagree": 0}, "mean_difference": -0.0583, "mean_absolute_difference_as_percent_of_the_mean_size": 0.1, "mean_absolute_difference_in_changes_between_members_as_percent_of_their_mean_size": 2.4}}}, {"quantity": "F 1s binding energy from the clean face's vacuum level, in eV", "methods_and_checks": ["Plane-wave PAW DFT in VASP 6.6.1, as the difference of total energies with and without a core hole, corrected on a surface for the hole's periodic images. Each functional takes the same structure, which r²SCAN+rVV10 in our DFT code relaxed, mostly from a learned potential's proposal. Each element's binding energies are tied to one measured line, so the functionals' agreement on their size shows little, and it's their changes between members that test them. The runs have a frozen core, and on our test molecules r²SCAN's 2p shifts of Al, Si, P and S were on average 6 to 7% larger than all-electron PySCF's, by up to 0.6 eV, and some metals' were off by as large a share or more. A small shift whose initial- and final-state parts nearly cancel can be off by a larger one. A member with unlike atoms of an element gives the sort that its note names. Unless the quantity names an element, that atom can be of another element from one member to the next, as the one that binds comes first. Outside metals each face has its own zero, its vacuum level, so a change of binding energy between faces includes that of their potentials, and spectra wouldn't show it as it stands. Members can differ in their site and coverage, and their own records have the known errors."], "members": [{"member": "β-Si₃N₄(0001) with 6.0 NH₂ and 6.0 NH per nm²", "note": "1s of F in SiF2, bonded to Si; its sort is unchecked against measurements", "r²SCAN": 689.29, "HSE06": 689.18, "PBEsol": 689.27}, {"member": "hydroxylated α-Al₂O₃(0001), with 15.3 bridging OH per nm²", "note": "1s of F in SiF2, bonded to Si; its sort is unchecked against measurements", "r²SCAN": 689.97, "HSE06": 689.84, "PBEsol": 689.96}, {"member": "hydroxylated monoclinic HfO₂(-111), with 2.3 terminal OH and 2.3 bridging OH per nm²", "note": "1s of F in SiF2, bonded to Si, and to Hf of the surface; its sort is unchecked against measurements", "r²SCAN": 691.29, "HSE06": 691.19, "PBEsol": 691.19}, {"member": "amorphous SiO₂ with 4.1 OH per nm²", "note": "1s of F in SiF2, bonded to Si; the mean of 1 at 691.24 and 1 at 691.42 in r²SCAN; its sort is unchecked against measurements", "r²SCAN": 691.33, "HSE06": 691.24, "PBEsol": 691.28}, {"member": "α-cristobalite SiO₂(101) with 4.9 single silanols per nm²", "note": "1s of F in SiF2, bonded to Si; its sort is unchecked against measurements", "r²SCAN": 691.76, "HSE06": 691.66, "PBEsol": 691.71}, {"member": "α-cristobalite SiO₂(101) with 2.4 OSiMe₃ and 2.4 OH per nm²", "note": "1s of F in SiF2, bonded to Si; its sort is unchecked against measurements", "r²SCAN": 690.68, "HSE06": 690.57, "PBEsol": 690.59}], "agreement": {"margin": 0.1, "all methods": {"on_each_member's_sign": {"agree": 6, "disagree": 0}, "on_each_pair's_order": {"agree": 14, "disagree": 0, "too_close_to_tell": 1}}, "HSE06 against r²SCAN": {"on_each_member's_sign": {"agree": 6, "disagree": 0}, "on_each_pair's_order": {"agree": 14, "disagree": 0, "too_close_to_tell": 1}, "mean_difference": -0.107, "mean_absolute_difference_as_percent_of_the_mean_size": 0.0, "mean_absolute_difference_in_changes_between_members_as_percent_of_their_mean_size": 1.4}, "PBEsol against r²SCAN": {"on_each_member's_sign": {"agree": 6, "disagree": 0}, "on_each_pair's_order": {"agree": 14, "disagree": 0, "too_close_to_tell": 1}, "mean_difference": -0.0533, "mean_absolute_difference_as_percent_of_the_mean_size": 0.0, "mean_absolute_difference_in_changes_between_members_as_percent_of_their_mean_size": 3.9}}}]}